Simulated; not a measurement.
{"formula": "La2IrPt3Sb4", "space_group": "P-4m2", "property": "relaxed structure and formation energy", "method": {"name": "r²SCAN", "program": "our DFT code", "known_error": "On compounds other than oxides and halides in our tests, it missed measured formation enthalpies by 0.06 eV per atom and volumes by 1.6% on average. Its competing phases and elements may have used any of our builds. Put on one zero, their energies agreed within 0.13 meV per atom in nine of ten, but about one magnetic run in fifty ended in another state."}, "notes": ["A learned potential took the relaxation's first steps, and DFT finished it. No distortion of lower symmetry was looked for, except any that an order of spins or orbitals brings, so the crystal may be unstable against one.", "The values with spin–orbit coupling rest on a further run, with no atom moved. All the others leave it out. In our tests on six compounds, our DFT code and VASP differed by 0.01 eV per atom on average in the coupling's effect on the formation energy.", "The hull is built from a list of measured and predicted phases of these elements, in the same method. Most of those were relaxed by a learned potential and then loosely by DFT, which in a few left the potential's cell as it was.", "In our tests the cohesive energies of 22 transition metals missed by 0.4 eV per atom on average, and a compound carries its elements' errors in proportion.", "The states at the Fermi level are averaged over about 0.1 eV.", "A label such as Pt1 counts that element's sites, in the structure's order.", "The formation energy is relative to double hcp La, fcc Ir, fcc Pt and rhombohedral Sb.", "Our list of phases has no other structure of this formula, so none was compared."], "structure": {"cell": {"a": 4.673, "c": 10.44}, "sites": [["La", "2g", 0, 0.5, 0.2362], ["Ir", "1a", 0, 0, 0], ["Pt", "1b", 0.5, 0.5, 0], ["Pt", "2g", 0, 0.5, 0.6247], ["Sb", "1c", 0.5, 0.5, 0.5], ["Sb", "1d", 0, 0, 0.5], ["Sb", "2g", 0, 0.5, 0.8745]], "relaxed_in": "r²SCAN", "before_relaxation": {"source": "a calculated one from the Alexandria database", "space_group": "P-4m2", "cell": {"a": 4.691, "c": 10.529}, "sites": [["La", "2g", 0, 0.5, 0.2356], ["Ir", "1a", 0, 0, 0], ["Pt", "1b", 0.5, 0.5, 0], ["Pt", "2g", 0, 0.5, 0.626], ["Sb", "1c", 0.5, 0.5, 0.5], ["Sb", "1d", 0, 0, 0.5], ["Sb", "2g", 0, 0.5, 0.874]]}}, "values": {"formation_energy_eV_per_atom": -0.888, "energy_above_hull_meV_per_atom": 85, "cohesive_energy_eV_per_atom": 5.11, "band_gap_eV": 0.0, "states_at_fermi_level_per_eV_per_atom": 0.38, "unenhanced_sommerfeld_coefficient_mJ_per_K2_per_mol_of_atoms": 0.9, "density_g_per_cm3": 11.23, "volume_Å3_per_atom": 22.8, "magnetic_order": "none", "formation_energy_with_spin_orbit_eV_per_atom": -0.861, "band_gap_with_spin_orbit_eV": 0.0, "states_at_fermi_level_with_spin_orbit_per_eV_per_atom": 0.4, "dimensions_of_bonding": 3, "is_polar": false, "nearest_neighbours_Å": {"Pt–Sb": 2.61, "Ir–Sb": 2.68, "La–Ir": 3.4}, "neighbours": {"La": "2 Ir at 3.40 Å, 6 Pt (2 at 3.40 and 4 at 3.61 Å) and 8 Sb (4 at 3.50 and 4 at 3.61 Å) [1 more Sb at 3.78 Å]", "Ir": "4 Sb at 2.68 Å, 4 Pt at 3.30 Å and 4 La at 3.40 Å", "Pt1": "4 Sb at 2.68 Å, 4 Ir at 3.30 Å and 4 La at 3.40 Å", "Pt2": "5 Sb (1 at 2.61 and 4 at 2.68 Å) and 4 La at 3.61 Å", "Sb1 and Sb2": "4 Pt at 2.68 Å, 4 Sb at 3.30 Å and 4 La at 3.61 Å", "Sb3": "3 Pt (1 at 2.61 and 2 at 2.68 Å), 2 Ir at 2.68 Å and 4 La at 3.50 Å [1 more La at 3.78 Å]"}, "lowest_mixture_of_other_formulas": [{"formula": "LaPtSb", "space_group": "P6_3mc", "share_of_atoms": 0.533, "formation_energy_eV_per_atom": -1.339, "structure_is_by_analogy": true}, {"formula": "IrSb2", "space_group": "P2_1/c", "share_of_atoms": 0.3, "formation_energy_eV_per_atom": -0.434, "structure_is_from": "the Materials Project"}, {"formula": "LaPt5", "space_group": "P6/mmm", "share_of_atoms": 0.133, "formation_energy_eV_per_atom": -0.83, "structure_is_from": "the Materials Project"}, {"formula": "PtSb2", "space_group": "Pa-3", "share_of_atoms": 0.033, "formation_energy_eV_per_atom": -0.53, "structure_is_from": "the Materials Project"}], "energy_above_that_mixture_meV_per_atom": 85}, "notes_on_the_results": {"notes": ["No lower state came from starting with parallel or opposed spins."]}, "run_times": {"relaxation_and_ground_state": ["The learned potential PET-MAD, first guess at the structure, which DFT may not use (10 atoms): 17 s on 4 vCPUs (AMD EPYC).", "Our DFT code, r²SCAN single point, 6 runs (10 atoms): from 12 s (144 k-points, light settings) to 32 s (144 k-points, spin-polarised, light settings) on 4 vCPUs (AMD EPYC), summing to 2.1 min.", "Our DFT code, r²SCAN single point, 3 runs (20 atoms, 72 k-points, spin-polarised, light settings): 20 to 29 s each on 16 vCPUs (AMD EPYC), summing to 72 s.", "Our DFT code, r²SCAN relaxation (10 atoms, 192 k-points, 5 steps): 16 s on 16 vCPUs (AMD EPYC).", "Our DFT code, r²SCAN single point with band energies (10 atoms, 196 k-points, bands at 121 k-points): 19 s on 16 vCPUs (AMD EPYC).", "Our DFT code, r²SCAN single point with density of states (10 atoms, 72 k-points, 576-point k-mesh for the density of states): 22 s on 4 vCPUs (AMD EPYC).", "Our DFT code, r²SCAN+SOC single point with density of states (10 atoms, 72 k-points, 576-point k-mesh for the density of states): 30 s on 16 vCPUs (AMD EPYC).", "Together these used 48 vCPU-minutes."]}}